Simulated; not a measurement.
{"formula": "Ba5Au3", "space_group": "C2/m", "property": "Bader charges", "method": {"name": "r²SCAN, with Bader's analysis of the density", "program": "our DFT code", "known_error": "In our tests on over 100 crystals, our DFT code's and VASP's mean charges of an element differed by 0.01 e in the median, and by about 0.3 e at most, in perchlorates, where our DFT code's match a calculation with all the electrons."}, "notes": ["Sites are numbered by element in the order of the structure's list, and are given only where an element's atoms differ by 0.05 e or more.", "A Bader charge is not an oxidation state: in a salt it's usually smaller, and in an alloy it also counts how the atoms share the space.", "Our own script averages the atoms' charges, and gives any maximum of the density on a bond between two like atoms of a non-metal or metalloid to those atoms.", "Electrons between the atoms, as in an electride, count as an atom's unless the density has a maximum there.", "The values leave out spin–orbit coupling."], "structure": {"cell": {"a": 7.789, "b": 18.636, "c": 8.87, "beta": 102.81}, "sites": [["Ba", "4i", 0.2455, 0, 0.4765], ["Ba", "8j", 0.1901, 0.3048, 0.6986], ["Ba", "8j", 0.2327, 0.1076, 0.8842], ["Au", "4g", 0, 0.2476, 0], ["Au", "4h", 0, 0.1523, 0.5], ["Au", "4i", 0.4456, 0, 0.1917]], "relaxed_in": "r²SCAN", "starting_structure": "a calculated one from the Alexandria database"}, "values": {"mean_charges_e": {"Ba": 1.01, "Au": -1.69}, "charges_of_unlike_sites_e": {"Ba1": 0.95, "Ba2": 1.03, "Ba3": 1.03, "Au1": -1.52, "Au2": -1.84, "Au3": -1.71}, "mean_basin_volumes_Å3": {"Ba": 34.9, "Au": 46.4}}, "ground_state": {"method": "r²SCAN", "program": "our DFT code", "energy_above_hull_meV_per_atom": 25, "magnetic_order": "none"}, "run_times": {"this_property": ["Our DFT code, r²SCAN single point with Bader charges (16 atoms, 160 k-points): 45 s on 16 vCPUs (Intel Xeon)."]}}